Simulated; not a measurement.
{"title": "A matched pair for the selective deposition of Ru: Ru(EtCp)(dmpd), with aniline as the inhibitor, on Ru(0001) and on SiO₂", "precursor": "Ru(EtCp)(dmpd) [(2,4-dimethylpentadienyl)(ethylcyclopentadienyl)ruthenium]", "inhibitor": "aniline", "co-reactant": "H₂ [hydrogen]", "series": ["Selective deposition: each precursor, after aniline, on two surfaces. The first is bare Ru(0001), and the second is amorphous SiO₂ with 4.1 OH per nm²", "Selective deposition: Ru(EtCp)(dmpd) [(2,4-dimethylpentadienyl)(ethylcyclopentadienyl)ruthenium], after each inhibitor, on two surfaces. The first is bare Ru(0001), and the second is amorphous SiO₂ with 4.1 OH per nm²"], "method": "Plane-wave PAW DFT, on periodic slabs. Learned potentials quenched any glass and proposed the poses and paths, and r²SCAN+rVV10 refined the lowest, so it gives the structures, bond lengths and charges. The other functionals' energies are single points on those structures, with hybrids only where the slab has a gap. A lower pose or path may exist, and only a few sorts of first reaction were searched. On a layer those were up to three sorts at what is left of the surface, and one attack on the inhibitor.", "known_errors": "Such calculations failed our test of whether they predict a measured selectivity. A kinetic rule, which we fixed beforehand, turned their energies into a call of growth on one surface, on the other, or with no selectivity. It was right for 22 of 50 published cases (44%), where always saying “no selectivity” is right for 25. Of the 25 selective cases it got 6 and had 3 backwards, and it called 9 of the other 25 selective. Where all the functionals agreed it was right for 19 of 38. On 24 further cases it got 11, as does that same guess. This tests the slabs, the energies and that rule together, and says nothing of any one energy's accuracy. The simpler comparisons of rates that are given here weren't tested themselves, and neither they nor the methods' agreement should be read as a forecast of whether or where a film grows. Each surface is one small, ideal patch, which is taken to stay as it is. A rate is that of the most reactive site that was found, however scarce, so a face with few such sites can seem as reactive as one with many. Steps, grain boundaries, dirt, later reactions, the precursor's decomposition in the gas and the growth of nuclei are left out, so a ratio of first steps' rates isn't a film's selectivity. This method's transition states missed our check against measurements: r²SCAN+rVV10 put 18 of 19, mostly of small molecules on silicon and metals, lower against the gas than experiments do, and was off by 0.38 eV on average (76% of their mean size, or 3.7 decades in a rate at 250 °C), and rev-vdW-DF2 by 0.30 eV (59%). A second check judged r²SCAN+rVV10's mean errors by pass marks that we fixed beforehand. Its measurements are mostly of small molecules, and its desorptions mostly of weakly bound ones, near 200 K. The 55 free-energy barriers to desorption from metals were 22% off, mostly too high, which passes, but is no better than guessing one value for all (rev-vdW-DF2 was 30% off, mostly too low, and misses). Without Au and Ag r²SCAN+rVV10's error is 32%, which would miss. The 31 on bare oxides and graphite were 18% off, which passes (rev-vdW-DF2 was 29% off, and misses). The 20 prefactors of desorption were 1.5 decades off, mostly too high, which only just passes, but is no better than guessing one value for all. The 16 free-energy barriers to a first reaction on metals were 26% off, mostly too low, which misses (rev-vdW-DF2 was 26% off, mostly too low, and misses). The 14 free-energy barriers to a layer's decomposition on metals were 51% off, mostly too high, which misses, and is no better than guessing one value for all (rev-vdW-DF2 was 50% off, and misses). The worst was four times too high, in a perfect layer that left its fragments no free site, and 3 more layers gave no value. The 10 chances that a precursor reacts at a collision were 4.2 decades off, too high in 8, which misses, and is no better than guessing one value for all (rev-vdW-DF2 was 4.0 decades off, too high in 8, and misses). About half of those references are our estimates from the dose that saturates a face, whereas the calculation is for its best site. The 12 chances that H₂ or CH₄ reacts at a collision with a metal were 1.6 decades off, too high in 12, which passes (rev-vdW-DF2 was 1.0 decades off, too high in 10, and passes). The 43 full layers' densities were 27% off, which misses. On metals the outcome was right for 42 of 43 molecules that react on heating, and 18 of 27 that leave whole, which misses. Another 5 of its slowest cases hadn't ended. No rate was checked for a precursor of Mo, Ru or Hf, on a native oxide, or for any precursor on a layer. The SiO₂ slab isn't in its lowest form. The values here count from the slab as it was prepared, unless they say otherwise.", "definitions": "Energies are electronic ones, in eV, with no zero-point term. A binding energy, a top and a reaction energy count from the surface and the molecule apart, and are negative where they lie lower. A reaction's top is its highest saddle, or what stands in for one, and its products may lie higher still. Its barrier is that top above the whole molecule's bound state, as it's given. No barrier was searched between that state and the gas or a path's start, so the desorption barrier is taken as the binding's size. A reaction's values are those of the site where its path was followed, and its product may lie lower at another. A table of the fastest reaction's rates takes each method's own fastest at each temperature. But on a layer each reaction's way in from the gas was followed too, and gives the top where it's the harder step. A layer's loss counts from the intact layer, with any co-reactant apart. It's that of one of the better-held molecules, so a weaker one may go sooner, and the last ones later. A method that has no value for it is given r²SCAN+rVV10's in the fates. Those and the uptakes are a freshly dosed layer's, before any co-reactant. A star marks what is bound to the surface, and ·H a molecule or ligand that has taken up a hydrogen.", "rates": {"about": "Rates are by transition-state theory, from each named method's energies on r²SCAN+rVV10's structures, with a value for each temperature. The spread is the range of the methods' logarithms. rev-vdW-DF2 and optB88-vdW are close kin, so their agreement shows little. Gases are ideal, with their translation, rigid rotation, symmetry number and spin. Calculated vibrations are r²SCAN+rVV10's harmonic ones, of the whole molecule and of the surface's light atoms that it engages. A small imaginary one counts as real, and any under 50 cm⁻¹ is raised to that. Estimated vibrations come from a rule of ours, which turns a gas's rigid motions into soft vibrations and is fitted to calculated ones, so their prefactors are only typical ones. On 919 calculated states, most of them outside that fit, it misses the free energy's thermal part by 12% on average (about 13-fold in a rate at 280 °C), and by far more with bulky ligands, so it's shifted to match a like calculated state where there is one. For a bulky precursor that is bonded or reacting on an insulator's layer, that shift instead comes from fits of ours to how tightly its structure is held, made on about 4,000 calculated states. With each face left out in turn, they miss those states' thermal part by 5% on average (about threefold in a rate at 250 °C). They're less sure in the most crowded states, and at a top that is no saddle. On a conductor's layer the same fits are used, and are less sure, since they were made on insulators. They're corrected there by half of their mean miss on the clean face, for that precursor or else for others. Every site is taken to cover 0.2 nm², to match the calculated one, to ignore its neighbours and to trap each molecule that strikes it while it's empty. Desorption follows from that by detailed balance. “At once” marks a constant over kT/h, about 10¹³ s⁻¹, where this theory fails and no spread is given. A reaction's rate is how fast an unreacted site is converted for good, if that were its only reaction. A product can fall back until its by-product leaves, or until a further step uses it up, which is assumed to take a second. Only the time that a site spends unreacted is counted, so a rate can exceed that step's. A layer's group that leaves as a molecule counts as lost only once it's in the gas. An H atom that splits off an arriving molecule on a metal is assumed not to return. The rate includes the wait for a molecule, so it can't exceed the collisions, and methods that all reach that limit may still differ on the barrier. Tunnelling, other conformers and a weakly bound molecule's free gliding are left out, so the spread isn't the whole error. These are single steps on an ideal face, and not rates of growth.", "celsius": [150, 250, 350], "pressures_Pa": {"precursor": 10, "inhibitor": 100, "co-reactant": 100}}, "surfaces": {"Ru(0001)": {"is": "bare Ru(0001)", "work_function_eV": {"r²SCAN+rVV10": 5.15}}, "SiO₂": {"is": "amorphous SiO₂ with 4.1 OH per nm²", "note": "This is one patch of 1.5 nm² of one glass, whose sites differ from each other and from other patches'. It has strained small rings, and hollows about 5 Å deep.", "slab's_band_edges_from_the_vacuum_eV": {"r²SCAN+rVV10": {"highest_filled": -8.15, "lowest_empty": -1.93}, "HSE06-D3(BJ)": {"highest_filled": -9.09, "lowest_empty": -1.75}}}}, "precursor_on_the_clean_surfaces": {"Ru(0001)": {"cell": "1.01 nm², 64 atoms before the gas, 3×3 k-points and 510 eV", "doubts": ["Some of these results are doubtful; see the notes after them."], "whole_molecule": {"shortest_distances_Å": {"its Ru to the face's Ru": 2.6, "its C to the face's Ru": 2.1}, "its_most_stretched_bond": "Ru–C, by 100%", "bader_charge_of_the_bound_molecule_e": -0.73, "binding_energy_eV": {"r²SCAN+rVV10": -3.23, "rev-vdW-DF2": -2.71, "optB88-vdW": -2.52, "spread": "0.71 eV (22%)"}, "vibrations": "calculated", "desorption": {"log10_prefactor_per_second_at_250_C": 19.5, "log10_rate_constant_per_second": {"r²SCAN+rVV10": [-21.1, -13.4, -8.1], "rev-vdW-DF2": [-14.9, -8.3, -3.9], "optB88-vdW": [-12.7, -6.5, -2.3], "spread": [8.4, 6.9, 5.8]}}}, "fastest_reaction_by_r²SCAN+rVV10_at_250_C": {"equation": "Ru(EtCp)(dmpd) → C₁₄H₁₉Ru* + H*, by C–H scission", "doubts": ["Its top is the highest structure on the lowest way through all that DFT's search calculated, and may be no true saddle.", "Some of these results are doubtful; see the notes after them."], "sort": "scission of one of its C–H bonds", "lengths_at_its_top_Å": {"C–H, parting": 1.54}, "bader_charge_of_the_gas's_atoms_at_its_end_e": -1.09, "barrier_eV": {"r²SCAN+rVV10": 0.22, "rev-vdW-DF2": 0.22, "optB88-vdW": 0.28, "spread": "0.06 eV (27%)"}, "top_eV": {"r²SCAN+rVV10": -3.01, "rev-vdW-DF2": -2.49, "optB88-vdW": -2.24, "spread": "0.77 eV (26%)"}, "reaction_energy_eV": {"r²SCAN+rVV10": -3.53, "rev-vdW-DF2": -2.98, "optB88-vdW": -2.74, "spread": "0.79 eV (22%)"}, "vibrations": "calculated", "log10_prefactor_per_second_at_250_C": 13.0, "notes_on_the_results": {"doubts": ["An approximate top stands in for its transition state, so its rate is rough."]}}, "log10_rate_of_the_fastest_reaction_per_site_per_second": {"r²SCAN+rVV10": [4.2, 4.1, 4.1], "rev-vdW-DF2": [4.2, 4.1, 4.1], "optB88-vdW": [4.2, 4.1, 4.1], "spread": [0.0, 0.0, 0.0]}, "notes_on_the_results": {"doubts": ["The bound molecule comes within 2.5 Å of its periodic image, so its energy includes that contact.", "The bound molecule has a bond far longer than in the gas (Ru–C, by 100%), so it's only loosely called whole. Its binding, and the barriers that count from it, are those of a molecule that has already opened or partly come apart."]}}}, "inhibitor_on_the_clean_surfaces": {"Ru(0001)": {"cell": "1.01 nm², 64 atoms before the gas, 3×3 k-points and 510 eV", "whole_molecule": {"shortest_distances_Å": {"its C to the face's Ru": 2.15, "its N to the face's Ru": 2.21}, "its_most_stretched_bond": "C–C, by 4%", "bader_charge_of_the_bound_molecule_e": -0.29, "binding_energy_eV": {"r²SCAN+rVV10": -3.48, "rev-vdW-DF2": -3.03, "optB88-vdW": -2.75, "spread": "0.73 eV (21%)"}, "vibrations": "calculated", "desorption": {"log10_prefactor_per_second_at_250_C": 19.0, "log10_rate_constant_per_second": {"r²SCAN+rVV10": [-22.2, -14.3, -8.9], "rev-vdW-DF2": [-16.8, -10.0, -5.3], "optB88-vdW": [-13.5, -7.2, -3.0], "spread": [8.7, 7.1, 5.9]}}}, "fastest_reaction_by_r²SCAN+rVV10_at_250_C": {"equation": "aniline → NHPh* + H*, by N–H scission", "doubts": ["Some of these results are doubtful; see the notes after them."], "sort": "scission of its N–H bond", "lengths_at_its_top_Å": {"N–H, parting": 1.45}, "bader_charge_of_the_gas's_atoms_at_its_end_e": -1.01, "barrier_eV": {"r²SCAN+rVV10": 0.95, "rev-vdW-DF2": 0.91, "optB88-vdW": 0.94, "spread": "0.04 eV (4%)"}, "reaction_energy_eV": {"r²SCAN+rVV10": -3.47, "rev-vdW-DF2": -3.03, "optB88-vdW": -2.73, "spread": "0.74 eV (21%)"}, "vibrations": "calculated and estimated", "log10_prefactor_per_second_at_250_C": 13.3, "notes_on_the_results": {"doubts": ["By r²SCAN+rVV10 at 250 °C its H could return within a second, so its rate holds only if that H is carried off.", "Its reaction energy is that of a lower form of the product, to which no way was calculated."]}}, "log10_rate_of_the_fastest_reaction_per_site_per_second": {"r²SCAN+rVV10": [4.1, 5.3, 5.3], "rev-vdW-DF2": [4.6, 5.3, 5.3], "optB88-vdW": [4.2, 5.3, 5.3], "spread": [0.5, 0.0, 0.0]}, "other_reactions": [{"equation": "aniline → C₆H₆N* + H*, by C–H scission", "r²SCAN+rVV10": {"reaction_energy_eV": -3.14}}]}, "SiO₂": {"whole_molecule": {"shortest_distances_Å": {"its N to the face's H": 1.73}, "bader_charge_of_the_bound_molecule_e": 0.11, "binding_energy_eV": {"r²SCAN+rVV10": -1.13, "rev-vdW-DF2": -1.03, "optB88-vdW": -1.3, "HSE06-D3(BJ)": -1.16, "ωB97M-V": -1.17, "spread": "0.27 eV (24%)"}, "vibrations": "calculated", "desorption": {"log10_prefactor_per_second_at_250_C": 17.4, "log10_rate_constant_per_second": {"r²SCAN+rVV10": [5.1, 7.5, 9.0], "rev-vdW-DF2": [6.3, 8.5, 9.9], "optB88-vdW": [3.1, 5.8, 7.7], "HSE06-D3(BJ)": [4.7, 7.2, 8.8], "ωB97M-V": [4.7, 7.1, 8.7], "spread": [3.2, 2.7, 2.2]}}}, "fastest_reaction_by_r²SCAN+rVV10_at_250_C": {"equation": "OH* + aniline → NHPh* + H₂O", "doubts": ["Some of these results are doubtful; see the notes after them."], "sort": "condensation of its N–H with the face's O–H group", "lengths_at_its_top_Å": {"N–H, parting": 1.34, "O–H, parting": 1.34, "Si–N, forming": 1.85, "H–O, forming": 1.18}, "barrier_eV": {"r²SCAN+rVV10": 1.66, "rev-vdW-DF2": 1.54, "optB88-vdW": 1.68, "HSE06-D3(BJ)": 1.67, "ωB97M-V": 1.8, "spread": "0.26 eV (16%)"}, "desorption_barrier_of_the_by_product_eV": {"r²SCAN+rVV10": 0.5, "rev-vdW-DF2": 0.38, "optB88-vdW": 0.46, "HSE06-D3(BJ)": 0.39, "ωB97M-V": 0.47, "spread": "0.12 eV (24%)"}, "vibrations": "calculated", "log10_prefactor_per_second_at_250_C": 11.8, "notes_on_the_results": {"doubts": ["An approximate top stands in for its transition state, so its rate is rough.", "Its top is a saddle that a separate search of ours found, and wasn't converged again here."]}}, "log10_rate_of_the_fastest_reaction_per_site_per_second": {"r²SCAN+rVV10": [-6.4, -4.9, -4.1], "rev-vdW-DF2": [-5.8, -4.7, -4.0], "optB88-vdW": [-6.5, -3.6, -3.0], "HSE06-D3(BJ)": [-6.5, -4.7, -4.0], "ωB97M-V": [-8.1, -5.9, -5.0], "spread": [2.3, 2.3, 2.0]}, "other_reactions": [{"equation": "aniline → NHPh* + H*, by N–H scission, opening one of the face's Si–O bonds", "r²SCAN+rVV10": {"reaction_energy_eV": -0.46}, "notes_on_the_results": {"doubts": ["At 250 °C its product mostly falls back."]}}]}}, "inhibitor_layers": {"Ru(0001)": {"form": "a layer of C₆H₆N from aniline, held by N–Ru and C–Ru bonds (aniline → C₆H₆N* + ½ H₂)", "molecules_in_the_cell": 3, "molecules_per_nm2": 1.9, "height_Å": 2.6, "bonds_to_the_face": {"N–Ru": {"for_each_molecule": 1.0, "mean_Å": 2.14}, "C–Ru": {"for_each_molecule": 4.7, "mean_Å": 2.28}}, "share_of_the_face_hidden_from_above": 0.74, "widest_opening_from_above_Å": 3.6, "widest_opening_with_one_missing_Å": 6.8, "energy_of_adding_the_first_eV": {"r²SCAN+rVV10": -2.85, "rev-vdW-DF2": -2.47, "optB88-vdW": -2.26, "spread": "0.59 eV (21%)"}, "loss_by_H₂": {"equation": "C₆H₆N* + H₂ → aniline + H*", "doubts": ["Some of these results are doubtful; see the notes after them."], "top_eV": {"rev-vdW-DF2": -0.07, "optB88-vdW": 0.04}, "note": "In r²SCAN+rVV10 its top is crossed far faster than this, and the rate is set by the escape of what leaves.", "reaction_energy_with_the_by_product_adsorbed_eV": {"rev-vdW-DF2": -0.86, "optB88-vdW": -0.77}, "reaction_energy_with_the_by_product_in_the_gas_eV": {"r²SCAN+rVV10": 1.84, "rev-vdW-DF2": 1.58, "optB88-vdW": 1.45, "spread": "0.39 eV (21%)"}, "vibrations": "calculated", "log10_rate_per_molecule_per_second": {"r²SCAN+rVV10": [-14.5, -9.3, -6.3], "rev-vdW-DF2": [-10.7, -6.8, -4.2], "optB88-vdW": [-9.2, -5.6, -3.2], "spread": [5.3, 3.7, 3.1]}, "notes_on_the_results": {"doubts": ["The layer is crowded, in that its weakest molecule gains 0.5 eV less than a lone one in r²SCAN+rVV10. Any one molecule's loss can relieve that, so a fast loss may only thin the layer."]}}}, "SiO₂": {"form": "a layer of C₆H₆N from aniline, held by N–Si bonds, in place of some of the face's OH (aniline + OH* → C₆H₆N* + H₂O)", "molecules_in_the_cell": 5, "molecules_per_nm2": 3.4, "height_Å": 3.9, "bonds_to_the_face": {"N–Si": {"mean_Å": 1.7}}, "hydrogen_bonds": {"the face's O–H to its N": {"for_each_molecule": 0.2, "mean_Å": 1.78}, "its N–H to the face's O": {"for_each_molecule": 0.2, "mean_Å": 2.17}}, "share_of_the_face_hidden_from_above": 0.81, "widest_opening_from_above_Å": 3.2, "widest_opening_with_one_missing_Å": 4.3, "energy_of_adding_the_first_eV": {"r²SCAN+rVV10": 0.11, "rev-vdW-DF2": 0.12, "optB88-vdW": -0.07, "HSE06-D3(BJ)": -0.05, "ωB97M-V": 0.0, "spread": "0.19 eV (173%)"}, "notes_on_the_results": {"doubts": ["By r²SCAN+rVV10 this form wouldn't be taken up in 100 s at 100 Pa and then stay for a second, between 100 and 300 °C, so the layer may not form.", "At 200 °C, with the inhibitor at 100 Pa and what it gives off at 0.1 Pa, this layer's free energy is about 0.4 eV a cell above that of a layer of 1 molecule, by r²SCAN+rVV10 and a lone molecule's thermal terms. So it would fill only with more of the inhibitor, or less of that gas."]}}}, "precursor_on_a_full_layer": {"Ru(0001)": {"cell": "1.57 nm², with 139 atoms in the slab and its layer, 2×2 k-points and a cutoff of 510 eV", "whole_molecule": {"shortest_distances_Å": {"its H to the face's Ru": 2.53}, "height_of_its_Ru_above_the_undisturbed_layer's_highest_heavy_atom_Å": 2.9, "bader_charge_of_the_bound_molecule_e": -0.02, "binding_energy_eV": {"r²SCAN+rVV10": -1.09, "rev-vdW-DF2": -0.9, "optB88-vdW": -1.14, "spread": "0.24 eV (22%)"}, "vibrations": "estimated", "desorption": {"log10_prefactor_per_second_at_250_C": 18.9, "log10_rate_constant_per_second": {"r²SCAN+rVV10": [7.2, 9.5, 11.0], "rev-vdW-DF2": [9.5, 11.3, 12.5], "optB88-vdW": [6.6, 9.0, 10.6], "spread": [2.9, 2.3, 1.9]}}}, "fastest_reaction_by_r²SCAN+rVV10_at_250_C": {"equation": "Ru(EtCp)(dmpd) → C₁₄H₁₉Ru* + H*, by C–H scission", "doubts": ["Some of these results are doubtful; see the notes after them."], "sort": "scission of one of its C–H bonds", "lengths_at_its_top_Å": {"C–H, parting": 1.48}, "barrier_eV": {"r²SCAN+rVV10": 0.41, "rev-vdW-DF2": 0.53, "optB88-vdW": 0.66, "spread": "0.25 eV (61%)"}, "top_eV": {"r²SCAN+rVV10": -0.68, "rev-vdW-DF2": -0.36, "optB88-vdW": -0.48, "spread": "0.32 eV (47%)"}, "reaction_energy_eV": {"r²SCAN+rVV10": -1.42, "rev-vdW-DF2": -1.03, "optB88-vdW": -1.15, "spread": "0.39 eV (27%)"}, "vibrations": "estimated", "log10_prefactor_per_second_at_250_C": 13.0, "notes_on_the_results": {"doubts": ["By r²SCAN+rVV10 at 250 °C its H could return within a second, so its rate holds only if that H is carried off."]}}, "log10_rate_of_the_fastest_reaction_per_site_per_second": {"r²SCAN+rVV10": [4.2, 4.1, 4.0], "rev-vdW-DF2": [4.0, 3.1, 2.4], "optB88-vdW": [4.2, 3.9, 3.3], "spread": [0.2, 1.0, 1.6]}, "other_reactions": [{"equation": "[C₆H₅N]H* + Ru(EtCp)(dmpd) → [C₆H₅N]Ru(EtCp)* + Hdmpd, where the inhibitor's group is in square brackets", "r²SCAN+rVV10": {"top_eV": 1.06, "reaction_energy_with_the_by_product_in_the_gas_eV": -0.93}}]}, "SiO₂": "It wasn't calculated, since this layer isn't shown to stay at any of these temperatures, by any of the methods."}, "precursor_on_a_layer_with_one_molecule_missing": {"Ru(0001)": {"cell": "1.57 nm², with 126 atoms in the slab and its layer, 2×2 k-points and a cutoff of 510 eV", "not_searched": ["No further reaction was searched, since in the learned potential the precursor reacts freely with the face itself."], "whole_molecule": {"shortest_distances_Å": {"its C to the face's Ru": 2.35}, "height_of_its_Ru_above_the_undisturbed_layer's_highest_heavy_atom_Å": 2.1, "bader_charge_of_the_bound_molecule_e": -0.1, "binding_energy_eV": {"r²SCAN+rVV10": -1.43, "rev-vdW-DF2": -1.06, "optB88-vdW": -1.13, "spread": "0.37 eV (26%)"}, "vibrations": "estimated", "desorption": {"log10_prefactor_per_second_at_250_C": 18.4, "log10_rate_constant_per_second": {"r²SCAN+rVV10": [1.1, 4.4, 6.6], "rev-vdW-DF2": [5.5, 8.0, 9.6], "optB88-vdW": [4.7, 7.3, 9.1], "spread": [4.4, 3.6, 3.0]}}}, "fastest_reaction_by_r²SCAN+rVV10_at_250_C": {"equation": "Ru(EtCp)(dmpd) → C₁₄H₁₉Ru* + H*, by C–H scission", "sort": "scission of one of its C–H bonds", "lengths_at_its_top_Å": {"C–H, parting": 1.49}, "barrier_eV": {"r²SCAN+rVV10": 0.18, "rev-vdW-DF2": 0.17, "optB88-vdW": 0.2, "spread": "0.03 eV (17%)"}, "top_eV": {"r²SCAN+rVV10": -1.25, "rev-vdW-DF2": -0.89, "optB88-vdW": -0.93, "spread": "0.36 eV (29%)"}, "reaction_energy_eV": {"r²SCAN+rVV10": -2.1, "rev-vdW-DF2": -1.71, "optB88-vdW": -1.74, "spread": "0.39 eV (19%)"}, "vibrations": "estimated", "log10_prefactor_per_second_at_250_C": 12.6}, "log10_rate_of_the_fastest_reaction_per_site_per_second": {"r²SCAN+rVV10": [4.2, 4.1, 4.1], "rev-vdW-DF2": [4.2, 4.1, 4.1], "optB88-vdW": [4.2, 4.1, 4.1], "spread": [0.0, 0.0, 0.0]}}, "SiO₂": "It wasn't calculated, since this layer isn't shown to stay at any of these temperatures, by any of the methods."}, "comparison": {"about": "These are calculated steps on ideal slabs, and no forecast of whether or where a film grows, even where the methods agree. A rule that we built on such steps called 22 of 50 published cases of selective deposition rightly (44%), where always saying “no selectivity” gets 25. What follows comes from the same states as the rates above. The precursor's uptake is how often an empty site gains it for at least a second. Where the bound molecule stays that long, every collision is assumed to count, less any that a calculated saddle before that state turns back. Otherwise it's the collisions times the chance of its likeliest reaction that leaves its central atom there. It has a range where a product can fall back or carry that atom off, or where the whole molecule, if it ignored its neighbours, would fill most sites but leaves within a second, as the further step that uses that state up takes a second or no time. Where r²SCAN+rVV10 has a by-product leave within that second, its calculated exit is the further step, and gives no range. By our own criterion the inhibitor stays where a lone molecule takes the layer's form within 100 s at 100 Pa, and then can't return to the gas within a second. A form that loses an H to a metal, or an acidic one to a bare metallic nitride's N or a metal's adsorbed O (whose hop to the metal is assumed), stays instead unless it's over 0.2 eV uphill in free energy, with that H adsorbed or gone as H₂ at 0.1 Pa, and always where we lack the H's energy. The layer is then taken to be complete, unless heat removes one of its molecules, or takes one over the top of a scission on a metal (other than a β hydrogen's), within a second, which may only thin it, and the precursor then has no rate. Nor has it where a form that wouldn't last crosses such a top, or loses one of two fragments other than H, sooner than it returns to the gas. Otherwise, where no form stays the surface is taken to be clean, though a few molecules may still break there, and where only another form does, whose layer wasn't calculated, the precursor has no rate. A layer is full by our own cut-off on what a further molecule gains, and a missing molecule's site is as it was before the inhibitor came. Further bonds, cross-links and reactions of a molecule's leftover ligands are left out, and only a few sorts of loss were searched. A form that has given off a by-product is assumed not to return, though on a hydroxylated oxide it might, by taking a neighbouring OH's proton.", "the_inhibitor's_fate": {"Ru(0001)": {"note": "These leave out its decomposition, which has no calculated rate.", "r²SCAN+rVV10": ["stays unless it decomposes", "stays unless it decomposes", "stays unless it decomposes"], "rev-vdW-DF2": ["stays unless it decomposes", "stays unless it decomposes", "stays unless it decomposes"], "optB88-vdW": ["stays unless it decomposes", "stays unless it decomposes", "stays unless it decomposes"]}, "SiO₂": {"r²SCAN+rVV10": ["reacts too slowly to stay", "reacts too slowly to stay", "reacts too slowly to stay"], "rev-vdW-DF2": ["reacts too slowly to stay", "reacts too slowly to stay", "reacts too slowly to stay"], "optB88-vdW": ["reacts too slowly to stay", "reacts too slowly to stay", "reacts too slowly to stay"], "HSE06-D3(BJ)": ["reacts too slowly to stay", "reacts too slowly to stay", "reacts too slowly to stay"], "ωB97M-V": ["reacts too slowly to stay", "reacts too slowly to stay", "reacts too slowly to stay"]}}, "log10_of_the_precursor's_uptake_on_Ru(0001)_over_that_on_SiO₂": {"without the inhibitor": {"r²SCAN+rVV10": ["0.0 to 7.8", 7.1, 5.8], "rev-vdW-DF2": ["0.1 to 9.6", 8.1, 6.6], "optB88-vdW": ["0.0 to 4.3", 4.3, 3.4], "spread": [5.3, 3.8, 3.2]}}, "at_250_C": {"the inhibitor": "By r²SCAN+rVV10, on Ru(0001) the inhibitor stays unless it decomposes, and on SiO₂ it reacts too slowly to stay. On Ru(0001) one more molecule would still lower the free energy, by about 0.2 eV, so a real layer may be denser, and may block better. On Ru(0001) no rate is given for the layer's loss by heat. On SiO₂ the inhibitor would react in about 10^4.9 s, so a longer dose or a slightly lower barrier would leave some of it. On SiO₂ the inhibitor's own barrier is rough, as its top is no saddle. The film's own surface is like Ru(0001), so in this model further doses of the inhibitor would fare on the film as they do there.", "without the inhibitor": "By r²SCAN+rVV10, on Ru(0001) the precursor binds by 3.2 eV and stays, and is assumed to be taken up at every collision, which is an upper limit, as any barrier on its way in is left out. On Ru(0001) its bound state already has a bond far longer than in the gas, and so is partly reacted. On SiO₂ the precursor is taken up by reacting (O–H* + Ru(EtCp)(dmpd) → O–Ru(EtCp)* + Hdmpd), at very roughly 10^-3 s⁻¹. On SiO₂ the top is approximate, so the rate is rough. Its calculated uptake is at least tenfold faster on Ru(0001) by all 3 methods."}}, "run_times": {"about": "Measured hours of all the calculations that this pair draws on, most of which other records share. A card is a GPU.", "programs": ["dft", "dft", "PET-MAD-S 1.6.0", "dft-python", "simple-dftd3 1.7"], "r²SCAN+rVV10": {"core_hours": 1664.7, "card_hours": 0.22}, "rev-vdW-DF2": {"core_hours": 173.52}, "optB88-vdW": {"core_hours": 179.46}, "HSE06-D3(BJ)": {"core_hours": 11.04, "card_hours": 0.19}, "ωB97M-V": {"core_hours": 7.62, "card_hours": 0.47}, "searches, and other runs": {"core_hours": 512.56, "card_hours": 0.29}}}